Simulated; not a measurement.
{"formula": "Na5MoO5", "space_group": "C2/m", "property": "band gap", "method": {"name": "HSE06, without phonons or spin–orbit coupling", "program": "dft", "known_error": "In our one test on a magnet of a 4d or 5d metal HSE06's gap was about 2 eV wider than the measured one, and in 44 magnetic insulators of 3d metals it missed by 0.7 eV on average."}, "notes": ["Whether the gap is direct is judged in the zone of the magnetic cell, which is twice as large as the crystal's primitive cell and folds its bands.", "An atomic sphere holds only a third to three quarters of a 4d or 5d ion's spin.", "The remaining notes are on the crystal's structure and ground state.", "The gap in r²SCAN+U may be too narrow, but a U on Mo or W can also open a gap in a crystal that is really a metal.", "r²SCAN+U can choose the wrong magnetic order, or give one to a crystal that really has none.", "A U can give moments to a compound with one d electron that really has none, as it does the metal SrVO₃, and VO₂, whose ions really pair."], "caution": "Some of these results are doubtful; see the notes after them.", "structure": {"cell": {"a": 10.572, "b": 4.36, "c": 6.35, "beta": 107.78}, "sites": [["Na", "2a", 0, 0, 0], ["Na", "4i", 0.3055, 0, 0.1737], ["Na", "4i", 0.3207, 0, 0.6456], ["Mo", "2c", 0, 0, 0.5], ["O", "2d", 0, 0.5, 0.5], ["O", "4i", 0.1304, 0, 0.3503], ["O", "4i", 0.1446, 0, 0.7982]], "relaxed_in": "r²SCAN+U (U = 2.7 eV on Mo)", "starting_structure": "a calculated one from the Alexandria database"}, "values": {"band_gap_eV": 1.95, "gap_type": "direct", "least_direct_gap_eV": 1.95, "sizes_of_the_largest_moments_within_atomic_spheres_μB": {"Mo": 0.5}}, "ground_state": {"method": "r²SCAN+U", "program": "dft", "energy_above_hull_meV_per_atom": 40, "band_gap_eV": 1.43, "magnetic_order": "antiferromagnetic"}, "notes_on_the_results": {"notes": ["HSE06 can hold up moments and open a false gap in a compound of a 4d or 5d metal that is really a metal, as many ruthenates and molybdates are.", "The remaining notes are on the crystal's structure and ground state.", "The lowest calculated mixture of competing phases rests on the fitted energy of Mo, with which that metal's compounds are usually off by 0.1 eV for each of its atoms, and seldom by over 0.3. Alloys and other metal-rich compounds of Mo are left out in r²SCAN+U, and one of them might lower the mixture."]}, "run_times": {"this_property": ["HSE06 single point with band energies (22 atoms, 32 k-points, bands at 5 k-points, spin-polarised): 30 s on 16 vCPUs (AMD EPYC)."]}}